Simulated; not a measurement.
{"series": "desorption of a radical, as the crystal changes (reaction: Cl* → Cl(g); face: (111)B-2×2; cover of the other sites: none; other atom's group: nothing; at a surface As adatom)", "what_changes": "the crystal", "about": "These values are gathered from the members' own records, and the series may have further members that aren't given here. A pair of members is compared in the methods that have both. The methods disagree on it if two put it in opposite orders, each by more than any stated margin, and it's otherwise too close to tell if one is within that margin. Signs are counted likewise. A percentage is null where the mean size is within the margin. Agreement between methods doesn't show that they're right.", "quantities": [{"quantity": "the desorption energy, in eV", "methods_and_checks": ["Plane-wave PAW DFT on slabs in the DFT code, with no zero-point terms. A learned potential proposed the structures, r²SCAN+rVV10 converged them, and any other method is a single point on those. Too few measurements were found to check this sort of step. Against the measured barrier to methyl's desorption from GaAs(001), whose face and coverage needn't be ours, r²SCAN+rVV10 was 0.37 eV too low (19% of its size). On the same structures the error was 0.26 eV (13%) in HSE06-D3(BJ), 0.36 eV (18%) in rev-vdW-DF2, 0.74 eV (38%) in RPBE. RPBE has no dispersion term, so can put a state that dispersion binds, as it does a large adsorbed molecule, far too high. The methods' agreement is therefore also counted without it."], "members": [{"member": "GaAs", "r²SCAN+rVV10": 1.55, "HSE06-D3(BJ)": 1.47, "rev-vdW-DF2": 1.64, "RPBE": 1.38}, {"member": "InAs", "r²SCAN+rVV10": 1.62, "HSE06-D3(BJ)": 1.55, "rev-vdW-DF2": 1.69, "RPBE": 1.44}], "agreement": {"margin": 0.03, "all methods but RPBE": {"on_each_member's_sign": {"agree": 2, "disagree": 0}, "on_each_pair's_order": {"agree": 1, "disagree": 0}}, "all methods": {"on_each_member's_sign": {"agree": 2, "disagree": 0}, "on_each_pair's_order": {"agree": 1, "disagree": 0}}, "HSE06-D3(BJ) against r²SCAN+rVV10": {"on_each_member's_sign": {"agree": 2, "disagree": 0}, "on_each_pair's_order": {"agree": 1, "disagree": 0}, "mean_difference": -0.075, "mean_absolute_difference_as_percent_of_the_mean_size": 4.7, "mean_absolute_difference_in_changes_between_members_as_percent_of_their_mean_size": 14.3}, "rev-vdW-DF2 against r²SCAN+rVV10": {"on_each_member's_sign": {"agree": 2, "disagree": 0}, "on_each_pair's_order": {"agree": 1, "disagree": 0}, "mean_difference": 0.08, "mean_absolute_difference_as_percent_of_the_mean_size": 5.0, "mean_absolute_difference_in_changes_between_members_as_percent_of_their_mean_size": 28.6}, "RPBE against r²SCAN+rVV10": {"on_each_member's_sign": {"agree": 2, "disagree": 0}, "on_each_pair's_order": {"agree": 1, "disagree": 0}, "mean_difference": -0.175, "mean_absolute_difference_as_percent_of_the_mean_size": 11.0, "mean_absolute_difference_in_changes_between_members_as_percent_of_their_mean_size": 14.3}}}]}